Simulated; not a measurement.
{"formula": "ZnNiMoO(PO4)2", "space_group": "Pnma", "property": "refractive index and optical absorption", "method": {"name": "r²SCAN+U by independent particles, moved to HSE06's gap, without excitons, local fields, phonons or spin–orbit coupling", "program": "dft", "known_error": "We have no test on magnets, and in our tests on 54 other crystals with direct gaps over 1.2 eV, it missed the refractive index measured below the gap by 3% on average."}, "notes": ["In a magnet one shift for all transitions is crude, and those within an ion's own shell, which colour many such crystals, are missing.", "The onsets share the error of HSE06's gap. In our tests on 44 magnetic insulators of 3d metals, HSE06 missed the measured gap, mostly an edge of absorption, by 0.7 eV on average, and was usually too wide.", "The remaining notes are on the crystal's structure and ground state.", "The gap in r²SCAN+U may be too narrow, but a U on Mo or W can also open a gap in a crystal that is really a metal.", "r²SCAN+U can choose the wrong magnetic order, or give one to a crystal that really has none."], "caution": "Some of these results are doubtful; see the notes after them.", "structure": {"cell": {"a": 14.207, "b": 6.383, "c": 7.432}, "sites": [["Zn", "4c", 0.1856, 0.25, 0.0445], ["Ni", "4a", 0, 0, 0], ["Mo", "4c", 0.1179, 0.25, 0.6366], ["P", "4c", 0.3113, 0.25, 0.6332], ["P", "4c", 0.4258, 0.25, 0.1509], ["O", "4c", 0.0059, 0.25, 0.4882], ["O", "4c", 0.0677, 0.25, 0.8753], ["O", "4c", 0.2368, 0.25, 0.4813], ["O", "4c", 0.2464, 0.25, 0.8018], ["O", "4c", 0.4714, 0.25, 0.3373], ["O", "8d", 0.1309, 0.545, 0.1261], ["O", "8d", 0.1393, 0.5645, 0.6238]], "relaxed_in": "r²SCAN+U (U = 2.4 eV on Ni and 2.7 eV on Mo)", "starting_structure": "a calculated one from the Materials Project"}, "values": {"refractive_index_at_long_wavelengths": 1.87, "electronic_permittivity": 3.5, "refractive_index_at_589_nm": 1.94, "refractive_index_at_589_nm_by_polarisation": {"along a": 1.94, "along b": 1.92, "along c": 1.96}, "birefringence_at_long_wavelengths": 0.044, "birefringence_at_589_nm": 0.041, "abbe_number": null, "onset_of_direct_absorption_at_1_per_μm_eV": 2.41, "onset_above_band_gap_eV": 0.4, "onset_of_direct_absorption_at_10_per_μm_eV": 3.93, "direct_absorption_at_589_nm_per_μm": 0.21, "efficiency_of_an_ideal_solar_cell_0.5_μm_thick_by_direct_absorption_percent": 10.7}, "ground_state": {"method": "r²SCAN+U", "program": "dft", "energy_above_hull_meV_per_atom": 69, "magnetic_order": "ferrimagnetic"}, "notes_on_the_results": {"notes": ["Every transition is moved up by 0.33 eV, which makes the least direct gap 2.01 eV, as in HSE06. That is also its band gap.", "The transition across r²SCAN+U's least direct gap, at Γ, is forbidden or nearly so: its Kane energy 2|p|²/m is under 0.01 eV. No transition at that point up to 3.0 eV higher has a mean Kane energy of 1 eV.", "Direct absorption that is under 1 per μm, but can still matter in a thick piece, begins at the least direct gap of 2.01 eV.", "Some polarisation reaches 1 per μm at 2.20 eV, and at 2.53 eV all of them do, a spread of 0.33 eV. By axis, it is first reached at 2.53 eV along a, 2.20 eV along b and 2.44 eV along c. In between, the strongest absorption falls back to 1.6 per μm, at 2.50 eV.", "Up to 9 eV, the mean ε₂, smoothed by 0.1 eV, has 5 peaks, of which the lowest in energy and the most prominent are 0.32 at 2.6 eV, 0.98 at 4.0 eV, 2.5 at 6.6 eV and 2.8 at 7.9 eV.", "Light of 589 nm lies above the direct gap, so the index there is the real part of a complex one, which we haven't tested and which can change fast with the wavelength. The mean index rises by 0.0546 from 656 to 486 nm, for an Abbe number of 17.3, which doesn't count, since the crystal absorbs at or near those wavelengths.", "Sunlight (AM1.5G) offers 14.3 mA/cm² above the band gap of 2.01 eV, of which a film 500 nm thick on a mirror, with no reflection at its front, absorbs 6.9. With only the radiative loss of a perfect absorber with that gap, a film's efficiency would be 10.7%.", "HSE06 can hold up moments and open a false gap in a compound of a 4d or 5d metal that is really a metal, as many ruthenates and molybdates are.", "The remaining notes are on the crystal's structure and ground state.", "The crystal's relaxation moved far from the starting structure."]}, "run_times": {"this_property": ["HSE06 single point with band energies, 2 runs (56 atoms, 18 k-points, bands at 6 k-points, spin-polarised): 2.3 to 3.2 min each on 32 vCPUs (Intel Xeon).", "PBEsol+U single point, 2 runs (56 atoms, 4 k-points, spin-polarised): 40 to 41 s each on 4 vCPUs (Intel Xeon).", "PBEsol+U search for the lowest filling of the orbitals (56 atoms, 4 k-points, spin-polarised, light settings): 2.4 min on 16 vCPUs (Intel Xeon).", "r²SCAN+U single point with independent-particle optics (56 atoms, 64 k-points, 408 bands, k·p interpolation between the k-points, spin-polarised): 4.8 min on 16 vCPUs (Intel Xeon).", "r²SCAN+U single point with independent-particle optics (56 atoms, 64 k-points, 1 k-point for the optics, 116 empty bands, spin-polarised): 5.0 min on 16 vCPUs (Intel Xeon).", "Together these used 6.3 vCPU-hours."]}}